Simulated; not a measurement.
{"material": "amorphous Si₇₇N₁₈B₅ at 2.387 g/cm³", "nominal_atomic_percent": {"B": 5.0, "N": 18.0, "Si": 77.0}, "how_its_cells_were_made": "Learned potentials (NEPs) cooled 6 melts of about 100 atoms (starting temperature 2900 to 3400 K) at 6.4 to 7.5 K/ps, at the stated density. Of several coolings of each, the amorphous one of lowest energy was annealed by the learned potential PET-MAD. The amorphous ones were 6 from NEP89. VASP, in r²SCAN+rVV10 without spin, then relaxed each glass's atoms at 0 K. Springs hindered gas molecules from forming while it was hot. The density is an input. So fast a quench leaves far more dangling bonds than a real film has, and the composition may really crystallise or unmix.", "cell": "Number 6 of 6. One cell's values scatter about the glass's.", "atoms_in_the_cell": {"B": 5, "N": 19, "Si": 79}, "structure": {"method": "A learned potential's quench, last relaxed in r²SCAN+rVV10 by our DFT code.", "cubic_cell_side_angstrom": 12.088, "positions_angstrom": {"B": [[10.98, 4.98, 0.04], [8.49, 5.6, 0.49], [2.07, 6.58, 1.82], [11.78, 5.67, 1.42], [11.51, 7.42, 3.27]], "N": [[9.53, 5.41, 4.68], [6.25, 8.16, 5.02], [1.75, 2.86, 0.52], [5.81, 10.95, 4.81], [1.73, 0.43, 2.02], [4.21, 6.75, 5.0], [11.92, 4.33, 11.27], [6.55, 1.32, 8.82], [11.3, 7.59, 4.66], [1.61, 9.7, 2.44], [8.41, 5.61, 1.93], [3.15, 11.44, 4.11], [5.88, 6.85, 2.47], [4.31, 9.07, 3.18], [11.12, 6.21, 2.58], [1.15, 5.59, 1.28], [2.22, 7.06, 3.21], [2.83, 7.58, 1.06], [9.6, 5.16, 11.77]], "Si": [[2.04, 2.15, 2.11], [11.9, 11.58, 9.94], [7.39, 1.16, 7.31], [0.98, 4.75, 5.12], [4.89, 1.74, 8.54], [1.13, 8.21, 10.13], [6.67, 9.42, 8.95], [1.67, 1.5, 7.24], [6.98, 10.97, 10.84], [10.6, 10.7, 2.43], [2.82, 8.53, 2.52], [3.35, 7.38, 10.0], [9.12, 11.74, 7.45], [5.68, 3.71, 1.09], [7.15, 3.46, 4.03], [6.75, 6.1, 11.46], [7.86, 0.37, 2.23], [5.49, 0.25, 1.9], [9.97, 1.24, 5.9], [3.68, 0.1, 7.24], [2.1, 1.71, 11.3], [4.64, 10.77, 3.52], [11.66, 9.06, 5.6], [3.13, 0.88, 4.98], [1.45, 4.8, 8.63], [7.69, 1.11, 10.18], [8.6, 4.3, 10.57], [5.02, 4.31, 11.06], [1.67, 11.25, 3.2], [6.55, 5.37, 7.07], [2.46, 6.64, 4.86], [5.36, 7.26, 6.28], [4.75, 3.56, 6.86], [4.39, 2.31, 2.48], [7.55, 2.68, 11.96], [5.15, 7.65, 3.81], [0.45, 2.9, 3.67], [8.27, 4.62, 5.63], [1.59, 8.29, 6.5], [0.56, 6.95, 8.27], [11.82, 11.18, 4.4], [11.49, 11.13, 0.14], [9.58, 2.66, 9.3], [3.92, 8.29, 12.02], [8.05, 9.79, 6.96], [7.73, 9.43, 0.5], [5.67, 0.34, 5.74], [8.32, 10.21, 2.69], [10.4, 2.92, 2.54], [1.6, 11.84, 0.42], [7.77, 7.61, 9.95], [11.74, 3.61, 9.67], [5.08, 12.04, 11.67], [9.45, 1.5, 0.74], [6.01, 7.69, 0.86], [2.32, 3.73, 6.8], [7.06, 9.69, 4.89], [4.33, 2.01, 10.73], [4.61, 8.47, 8.24], [9.77, 5.16, 2.95], [0.0, 8.95, 2.09], [10.95, 6.05, 5.5], [0.15, 1.22, 5.37], [2.92, 9.97, 7.63], [1.4, 4.47, 12.06], [0.7, 1.55, 9.42], [10.14, 10.35, 9.12], [8.27, 5.76, 8.71], [8.94, 2.94, 7.07], [10.1, 8.8, 7.34], [2.96, 5.13, 10.43], [8.8, 1.78, 3.83], [9.46, 8.85, 11.02], [1.82, 10.36, 9.66], [11.67, 8.71, 11.87], [10.38, 6.52, 7.71], [5.16, 2.48, 4.73], [6.75, 5.29, 2.42], [3.27, 10.55, 11.54]]}}, "density": {"method": "It's an input.", "g_per_cm3": 2.39}, "pressure": {"method": "The static pressure at that density, in r²SCAN+rVV10 by our DFT code.", "known_error": "It was within 1.5 GPa of VASP's in 19 films. It depends on the quench, and isn't a prediction of a deposited film's stress.", "gpa": -0.6}, "thermal_conductivity": {"method": "Calculated by the harmonic theory of Allen and Feldman, in r²SCAN+rVV10 without spin, by our plane-wave PAW DFT code. That relaxed the cell's atoms again at its volume, to 0.003 eV/Å, and found its force constants by perturbation theory, at 500 eV and the k-point (¼, ¼, ¼). They were interpolated to 4×4×4 wavevectors, with the long-ranged forces of the Born charges. A mode's diffusivity sums its couplings to the others by the heat flux, and we gave that sum's delta function a Gaussian's standard deviation of 1.2 meV, which is four spacings of the lower half of the modes. The modes have Bose–Einstein statistics, and the structure is frozen at every temperature. Anharmonicity, the long free paths of sound waves, any electrons' heat and a film's interfaces are left out.", "known_error": "It failed its check, and can read far too low. For 17 films of silicon nitride, silicon and carbon at room temperature, it gave a median 0.7 of the measured value, and 0.4 to 1.0 for eight in ten. It told them apart no better than one constant does. Hydrogenated silicon came out at a third of the measured value, and a bulk diamond-like carbon at under a tenth. Three carbon films read 0.8 to 1.5 at room temperature, and 0.4 to 0.9 at 100 K.", "cautions": ["Some of these results are doubtful; see the notes after them."], "at_300_k_w_per_m_k": 0.78, "along_x_y_and_z_at_300_k_w_per_m_k": [0.782, 0.723, 0.835], "by_temperature_w_per_m_k": {"100 K": 0.441, "150 K": 0.597, "200 K": 0.689, "250 K": 0.745, "300 K": 0.78, "400 K": 0.82, "500 K": 0.841, "600 K": 0.852}, "notes_on_the_results": {"cautions": ["In this cell, halving or doubling the Gaussian changes the value at 300 K by 10%.", "In this cell, halving or doubling the Gaussian changes the value at 100 K by 18%."]}}, "dielectric_response": {"method": "Perturbation theory in r²SCAN+rVV10 by our DFT code, on a shifted 2×2×2 mesh, with the ions' part from the harmonic modes at Γ. One soft mode can dominate that part in a cell.", "known_error": "These weren't checked against measurements, and defect levels in a quenched cell's gap can inflate them. In 16 cells the electronic constant was a median 7% above that of a method in VASP, and the static one 11%.", "electronic_dielectric_constant": 15.7, "static_dielectric_constant": 18.2, "mean_born_charges_e": {"B": 1.92, "N": -3.34, "Si": 0.68}}, "run_times": ["r²SCAN+rVV10 relaxation, perturbation theory with a field and Allen–Feldman sums in our DFT code (103 atoms): 888 s on 16 vCPUs (AMD EPYC)."]}